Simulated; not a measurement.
{"formula": "BaAu3Ge", "space_group": "P4/nmm", "property": "pair of antisites", "of": {"defect": "Au and Ge on each other's sites", "charge": 0}, "method": {"name": "r²SCAN supercell, relaxed in a fixed cell", "program": "dft", "known_error": "It wasn't checked against measurement; in our tests larger cells changed it by up to 0.52 eV, and may change it by more where the two atoms aren't neighbours or leave their sites."}, "notes": ["Two nearby atoms of unlike elements, from among Au, Ba and Ge, were exchanged in a supercell of 60 atoms that repeats every 10.8 Å, and all atoms were relaxed in the fixed cell.", "An element's sites are numbered in the order in which the structure lists them.", "The values leave out spin–orbit coupling."], "values": {"energy_to_exchange_two_nearby_atoms_eV": 0.25}, "structure": {"origin_choice": 2, "cell": {"a": 6.538, "c": 5.498}, "sites": [["Ba", "2a", 0.75, 0.25, 0], ["Au", "2c", 0.25, 0.25, 0.1764], ["Au", "4e", 0, 0, 0.5], ["Ge", "2c", 0.25, 0.25, 0.7145]], "relaxed_in": "r²SCAN", "starting_structure": "a calculated one from the Materials Cloud three-dimensional crystals database, as copied in the data set Massive Atomic Diversity"}, "ground_state": {"method": "r²SCAN", "program": "dft", "energy_above_hull_meV_per_atom": 0, "magnetic_order": "none"}, "notes_on_the_results": {"notes": ["The cheapest pair that stays exchanged is Au1–Ge (2.54 Å), whose exchange takes 0.25 eV.", "The mean distance to the atoms that were nearest to each site goes from 2.54 to 2.55 Å with Ge on Au1's site (1 Au) and from 2.58 to 2.74 Å with Au on Ge's site (1 Ge and 4 Au, which end at 2.55 to 2.80 Å).", "A learned potential (PET-OMat) gave DFT its first guesses, and found no other low minimum by pushing the atoms around this pair, leaving aside any in which it goes back. Also relaxed: Au2–Ge (2.59 Å), 0.62 eV higher; Au2–Ba (5.85 Å) from a pushed guess, 2.64 eV higher; Au2–Ba (5.85 Å) from its first guess, 3.07 eV higher; Au1–Ba (5.58 Å) from a pushed guess, 3.11 eV higher; Au1–Ba (5.58 Å) from its first guess, 3.31 eV higher. Part of that comparison is only on the relaxation's coarser k-points. Ba–Ge (3.63 Å), Au2–Ba (3.59 Å) and Au1–Ba (3.41 Å) don't count, since on relaxing one of the two atoms goes back to its own site. A further pair was relaxed only with that potential, which can't rule out Ba–Ge (5.11 Å)."]}, "run_times": {"this_property": ["The learned potential PET-OMat, relaxations of a supercell with an antisite pair, 2 runs (60 atoms): 65 s (5 defect positions) and 81 s (3 defect positions) on 16 vCPUs.", "r²SCAN relaxation in a fixed cell, 12 runs (60 atoms, 12 k-points): from 36 s (5 steps) to 5.3 min (15 steps) on 16 vCPUs, summing to 26 min.", "r²SCAN single point, 4 runs: from 64 s (10 atoms, 720 k-points) to 8.1 min (60 atoms, 120 k-points) on 16 vCPUs, summing to 15 min.", "r²SCAN single point (10 atoms, 72 k-points): 17 s on 4 vCPUs (Intel Xeon).", "Together these used 12 vCPU-hours.", "Its runs, timed or not, include those on the perfect crystal."]}}